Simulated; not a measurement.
{"material": "ZrRu on Ge(001)", "family": "metallic compounds on silicon and germanium", "design": {"semiconductor": "Ge", "face": "(001)", "contact": "ZrRu"}, "name": "ZrRu on Ge(001)", "semiconductor": "Ge", "semiconductor_face": "(001)", "contact": "ZrRu", "contact_structure": "relaxed from COD 1539013", "contact_space_group": "Pm-3m", "spin": "none, so any magnetic order is left out", "terminating_element": null, "segregated_element": null, "method": "Periodic cells of alternating semiconductor and contact, each with two interfaces and its own orientation of the contact, which takes the strain. The learned potential PET-MAD chose each cell's endings and arrangement. Our DFT code then relaxed all but the semiconductor's middle in r²SCAN (PAW, 480 eV). A barrier joins r²SCAN's Fermi level to the bulk's HSE06 band edges through the electrostatic potential in that middle, with spin–orbit coupling in the valence edge. It and the interface energy are means of the cell's two interfaces. The interface energy is against the bulk semiconductor and the strained contact, whose strain energy is the learned potential's, at the chemical potentials given, which are in the middle of any range that is left free, and against the pure element for any added atoms. That with no reservoir has each cell at the potentials that favour it least, of those that the two crystals allow. A relaxation has settled once its forces are under 0.12 eV/Å and the next step promises under 0.03 eV, or once they are under 0.35 eV/Å and two steps have gained under 0.03 eV.", "check_against_measurements": {"summary": "This method failed its comparison with measurements on such contacts. Against published barriers of 12 compound contacts on Si and Ge, half of them sputtered nitrides and most with one reading, it was 0.30 eV off (root mean square). The difference between two contacts was 0.36 eV off, which is worse than the 0.26 eV of predicting none, and had the right sign in only 7 of 18 pairs that differ by 0.2 eV or more. Three of the nitrides, including the worst miss, had an amorphous layer at the interface, which the calculation lacks, but it fails without them too. SiGe and interface energies are unchecked. So these values are this method's, and aren't known to be a real contact's.", "properties": {}}, "known_limit": "In the comparison with measurements, six of the seven contacts on Ge whose electron barriers were calculated under 0.35 eV measure 0.49 to 0.60 eV. So a low calculated electron barrier on Ge, or a high one for holes, is probably not a real contact's.", "notes": ["every interface is clean and at 0 K; the search lets the outer 3 to 4 Å of each crystal mix, which for a reactive metal can take up most or all of the contact, as that may be only 11 Å thick", "the search is short and can miss the lowest arrangement, and the barriers have no image lowering or band bending", "the k-mesh is shifted to leave out the zone's centre, so states at a band's very edge aren't sampled; a negative barrier means that the Fermi level lies in the band, and its size is rough", "VASP supplied the band edges' small steps from the k-mesh to the true extrema, and the spin–orbit shift"], "caution": "Some of these results are doubtful; see the notes after them.", "electron_barrier_eV": 0.5, "hole_barrier_eV": 0.15, "hse06_band_gap_eV": 0.65, "interface_energy_J_per_m2": 0.8, "interface_energy_with_no_reservoir_J_per_m2": 1.16, "values_are": "means over the cells", "cells_without_a_result": 0, "barrier_standard_error_eV": 0.07, "barrier_standard_error_is": "from the 0.14 eV by which such a contact's cells usually scatter", "chemical_potentials_against_the_elements_eV": {"Ge": 0.0, "Zr": -0.73, "Ru": -0.73}, "cells": [{"contact_face": "(111)", "contact_strains_percent": [4.5, 0.5], "area_angstrom2": 96.6, "formula": "Ge95Ru33Zr30", "electron_barrier_eV": 0.64, "hole_barrier_eV": 0.01, "interface_energy_J_per_m2": 0.84, "k_mesh": [4, 2, 1], "largest_force_eV_per_angstrom": 0.07, "relaxation_settled": true, "thickest_mixed_layer_angstrom": 0.0, "contact_atoms": 63, "contact_atoms_over_3.6_angstrom_from_the_semiconductors": 34, "structure_from_the_learned_potential": {"lattice_angstrom": [[-8.027, 0.0, 0.0], [-4.013, -12.04, 0.0], [0.449, 3.218, 34.054]], "species": ["Zr", "Zr", "Zr", "Zr", "Zr", "Ru", "Ru", "Ru", "Ru", "Ru", "Zr", "Zr", "Zr", "Zr", "Zr", "Ru", "Ru", "Ru", "Ru", "Ge", "Ge", "Ge", "Ge", "Ge", "Ge", "Ge", "Ge", "Ge", "Ge", "Ge", "Ge", "Ge", "Ge", "Ge", "Ge", "Ge", "Ge", "Ge", "Ge", "Ge", "Ge", "Ge", "Ge", "Ge", "Ge", "Ge", "Ge", "Ge", "Ge", "Ge", "Ge", "Ge", "Ge", "Ge", "Ge", "Ge", "Ge", "Ge", "Ge", "Ge", "Ge", "Ge", "Ge", "Ge", "Ge", "Ge", "Ge", "Ge", "Ge", "Ge", "Ge", "Ge", "Ge", "Ge", "Ge", "Ge", "Ge", "Ge", "Ge", "Ge", "Ge", "Ge", "Ge", "Ge", "Ge", "Ge", "Ge", "Ge", "Ge", "Ge", "Ge", "Ge", "Ge", "Ge", "Ge", "Ge", "Ge", "Ge", "Ge", "Ge", "Ge", "Ge", "Ge", "Ge", "Ge", "Ge", "Ge", "Ge", "Ge", "Ge", "Ge", "Ge", "Ge", "Ge", "Ru", "Ru", "Ru", "Ru", "Zr", "Zr", "Zr", "Zr", "Zr", "Ru", "Ru", "Ru", "Ru", "Ru", "Zr", "Zr", "Zr", "Zr", "Zr", "Ru", "Ru", "Ru", "Ru", "Ru", "Zr", "Zr", "Zr", "Zr", "Zr", "Ru", "Ru", "Ru", "Ru", "Ru", "Zr", "Zr", "Zr", "Zr", "Zr", "Ru", "Ru", "Ru", "Ru", "Ru"], "cartesian_positions_angstrom": [[-5.252, -4.434, -13.582], [-9.274, -11.634, -13.574], [-1.212, -2.013, -13.566], [-9.326, -6.836, -13.563], [-5.319, -9.223, -13.556], [-2.637, -4.47, -12.735], [-6.656, -11.593, -12.728], [-6.624, -6.83, -12.632], [-10.639, -9.233, -12.625], [-6.517, -2.013, -12.632], [-3.73, -2.013, -11.651], [-4.002, -11.639, -11.674], [-8.006, -4.426, -11.681], [-8.029, -9.134, -11.546], [-4.01, -6.928, -11.548], [-5.231, -4.435, -10.941], [-9.251, -11.629, -10.938], [-9.283, -6.678, -10.886], [-5.274, -9.378, -10.882], [-0.575, -2.015, -10.727], [-6.784, -11.35, -10.284], [-2.765, -4.706, -10.288], [-6.77, -6.428, -10.136], [-10.789, -9.633, -10.129], [-6.146, -2.005, -10.098], [-9.928, -7.808, -8.717], [-5.915, -8.247, -8.713], [-5.952, -4.047, -8.572], [-9.968, -11.992, -8.567], [-2.064, -3.311, -8.378], [-2.062, -0.696, -8.376], [-3.94, -7.907, -7.225], [-7.955, -8.14, -7.224], [0.012, -0.013, -7.168], [-8.014, -3.997, -7.172], [-4.03, -0.059, -7.006], [-4.03, -3.944, -7.007], [-8.023, -6.075, -5.765], [-7.985, -2.005, -5.686], [-4.009, -6.004, -5.678], [-4.053, -2.002, -5.577], [-8.023, -10.041, -5.676], [-4.009, -9.972, -5.764], [-6.02, -10.033, -4.257], [-6.02, -6.02, -4.257], [-10.033, -10.033, -4.257], [-2.007, -6.02, -4.257], [-2.007, -2.007, -4.257], [-6.02, -2.007, -4.257], [-6.02, -8.027, -2.838], [-6.02, -4.013, -2.838], [-10.033, -8.027, -2.838], [-2.007, -4.013, -2.838], [-2.007, 0.0, -2.838], [-6.02, 0.0, -2.838], [-4.013, -12.04, -1.419], [-4.013, -8.027, -1.419], [-8.027, -12.04, -1.419], [-8.027, -8.027, -1.419], [-8.027, -4.013, -1.419], [-4.013, -4.013, -1.419], [-4.013, -10.033, 0.0], [-4.013, -6.02, 0.0], [-8.027, -10.033, 0.0], [-8.027, -6.02, 0.0], [-8.027, -2.007, 0.0], [-4.013, -2.007, 0.0], [-6.02, -2.007, 1.419], [-10.033, -10.033, 1.419], [-2.007, -2.007, 1.419], [-6.02, -10.033, 1.419], [-6.02, -6.02, 1.419], [-2.007, -6.02, 1.419], [-6.02, 0.0, 2.838], [-10.033, -8.027, 2.838], [-2.007, 0.0, 2.838], [-6.02, -8.027, 2.838], [-6.02, -4.013, 2.838], [-2.007, -4.013, 2.838], [-4.013, -4.013, 4.257], [-8.027, -12.04, 4.257], [-8.027, -4.013, 4.257], [-4.013, -12.04, 4.257], [-4.013, -8.027, 4.257], [-8.027, -8.027, 4.257], [-4.045, -2.002, 5.718], [-8.017, -10.031, 5.725], [-8.018, -2.009, 5.725], [-4.044, -10.039, 5.718], [-4.04, -6.021, 5.653], [-7.981, -6.02, 5.589], [-9.976, -6.022, 6.915], [-6.065, -6.026, 7.079], [-10.052, -10.017, 7.132], [-2.027, -2.032, 7.131], [-6.026, -10.114, 7.231], [-6.028, -1.934, 7.232], [-10.008, -7.915, 8.414], [-1.984, -4.133, 8.417], [-6.016, -8.003, 8.574], [-6.022, -4.048, 8.572], [-10.099, -11.914, 8.691], [-2.072, -0.136, 8.689], [-3.956, -7.301, 9.772], [-3.963, -4.747, 9.771], [-8.062, -7.962, 9.972], [-8.063, -4.085, 9.975], [-4.11, -0.174, 10.183], [-4.112, -11.879, 10.184], [-7.212, -10.329, 11.516], [-7.214, -1.724, 11.515], [-7.75, -6.029, 11.598], [-3.228, -3.387, 11.67], [-3.227, -8.666, 11.673], [-4.758, -1.442, 12.256], [-4.758, -10.615, 12.257], [-8.783, -3.656, 12.329], [-8.783, -8.405, 12.328], [-1.986, -1.115, 12.884], [-10.012, -10.937, 12.886], [-5.968, -3.824, 12.992], [-5.966, -8.228, 12.991], [-2.245, -6.027, 13.031], [-7.399, -10.801, 13.983], [-7.398, -1.253, 13.983], [-7.481, -6.025, 14.05], [-3.382, -3.628, 14.101], [-3.377, -8.428, 14.103], [-4.706, -10.816, 14.883], [-4.707, -1.233, 14.883], [-8.752, -3.6, 14.946], [-8.748, -8.447, 14.945], [-4.75, -6.026, 15.017], [-10.084, -10.87, 15.801], [-6.083, -8.416, 15.81], [-2.108, -6.026, 15.847], [-6.089, -3.639, 15.817], [-2.059, -1.178, 15.796], [-3.432, -3.604, 16.815], [-7.42, -1.189, 16.755], [-7.422, -10.85, 16.751], [-3.418, -8.45, 16.815], [-7.477, -6.018, 16.806], [-4.769, -1.215, 17.698], [-4.76, -10.834, 17.705], [-8.79, -8.441, 17.713], [-4.802, -6.031, 17.714], [-8.804, -3.602, 17.71], [-2.14, -6.018, 18.652], [-6.151, -3.607, 18.638], [-2.1, -1.19, 18.602], [-10.112, -10.848, 18.635], [-6.132, -8.434, 18.618], [-3.495, -3.642, 19.601], [-7.483, -1.191, 19.583], [-7.436, -10.84, 19.605], [-3.478, -8.441, 19.601], [-7.512, -5.993, 19.602]]}, "structure_relaxed_in_r2scan": {"lattice_angstrom": [[-8.027, 0.0, 0.0], [-4.013, -12.04, 0.0], [0.478, 3.206, 34.028]], "species": ["Zr", "Zr", "Zr", "Zr", "Zr", "Ru", "Ru", "Ru", "Ru", "Ru", "Zr", "Zr", "Zr", "Zr", "Zr", "Ru", "Ru", "Ru", "Ru", "Ge", "Ge", "Ge", "Ge", "Ge", "Ge", "Ge", "Ge", "Ge", "Ge", "Ge", "Ge", "Ge", "Ge", "Ge", "Ge", "Ge", "Ge", "Ge", "Ge", "Ge", "Ge", "Ge", "Ge", "Ge", "Ge", "Ge", "Ge", "Ge", "Ge", "Ge", "Ge", "Ge", "Ge", "Ge", "Ge", "Ge", "Ge", "Ge", "Ge", "Ge", "Ge", "Ge", "Ge", "Ge", "Ge", "Ge", "Ge", "Ge", "Ge", "Ge", "Ge", "Ge", "Ge", "Ge", "Ge", "Ge", "Ge", "Ge", "Ge", "Ge", "Ge", "Ge", "Ge", "Ge", "Ge", "Ge", "Ge", "Ge", "Ge", "Ge", "Ge", "Ge", "Ge", "Ge", "Ge", "Ge", "Ge", "Ge", "Ge", "Ge", "Ge", "Ge", "Ge", "Ge", "Ge", "Ge", "Ge", "Ge", "Ge", "Ge", "Ge", "Ge", "Ge", "Ge", "Ru", "Ru", "Ru", "Ru", "Zr", "Zr", "Zr", "Zr", "Zr", "Ru", "Ru", "Ru", "Ru", "Ru", "Zr", "Zr", "Zr", "Zr", "Zr", "Ru", "Ru", "Ru", "Ru", "Ru", "Zr", "Zr", "Zr", "Zr", "Zr", "Ru", "Ru", "Ru", "Ru", "Ru", "Zr", "Zr", "Zr", "Zr", "Zr", "Ru", "Ru", "Ru", "Ru", "Ru"], "cartesian_positions_angstrom": [[-5.272, -4.43, -13.594], [-9.292, -11.636, -13.585], [-1.223, -2.014, -13.556], [-9.338, -6.844, -13.564], [-5.331, -9.212, -13.557], [-2.638, -4.444, -12.752], [-6.658, -11.616, -12.745], [-6.654, -6.838, -12.667], [-10.664, -9.221, -12.662], [-6.519, -2.007, -12.692], [-3.732, -2.013, -11.66], [-4.017, -11.646, -11.666], [-8.024, -4.416, -11.672], [-8.036, -9.132, -11.542], [-4.024, -6.925, -11.542], [-5.236, -4.444, -10.94], [-9.255, -11.603, -10.933], [-9.303, -6.674, -10.908], [-5.285, -9.39, -10.904], [-0.558, -2.012, -10.721], [-6.819, -11.354, -10.273], [-2.802, -4.705, -10.277], [-6.793, -6.418, -10.122], [-10.808, -9.632, -10.122], [-6.146, -2.005, -10.156], [-9.922, -7.833, -8.7], [-5.91, -8.216, -8.701], [-5.951, -3.986, -8.555], [-9.965, -12.059, -8.55], [-2.062, -3.316, -8.375], [-2.063, -0.701, -8.372], [-3.935, -7.906, -7.219], [-7.949, -8.145, -7.217], [0.004, -0.012, -7.159], [-8.022, -4.002, -7.162], [-4.023, -0.061, -6.997], [-4.024, -3.952, -7.0], [-8.02, -6.082, -5.756], [-7.986, -2.008, -5.686], [-4.01, -6.011, -5.67], [-4.051, -2.007, -5.574], [-8.024, -10.04, -5.668], [-4.008, -9.969, -5.756], [-6.02, -10.033, -4.257], [-6.02, -6.02, -4.257], [-10.033, -10.033, -4.257], [-2.007, -6.02, -4.257], [-2.007, -2.007, -4.257], [-6.02, -2.007, -4.257], [-6.02, -8.027, -2.838], [-6.02, -4.013, -2.838], [-10.033, -8.027, -2.838], [-2.007, -4.013, -2.838], [-2.007, 0.0, -2.838], [-6.02, 0.0, -2.838], [-4.013, -12.04, -1.419], [-4.013, -8.027, -1.419], [-8.027, -12.04, -1.419], [-8.027, -8.027, -1.419], [-8.027, -4.013, -1.419], [-4.013, -4.013, -1.419], [-4.013, -10.033, 0.0], [-4.013, -6.02, 0.0], [-8.027, -10.033, 0.0], [-8.027, -6.02, 0.0], [-8.027, -2.007, 0.0], [-4.013, -2.007, 0.0], [-6.02, -2.007, 1.419], [-10.033, -10.033, 1.419], [-2.007, -2.007, 1.419], [-6.02, -10.033, 1.419], [-6.02, -6.02, 1.419], [-2.007, -6.02, 1.419], [-6.02, 0.0, 2.838], [-10.033, -8.027, 2.838], [-2.007, 0.0, 2.838], [-6.02, -8.027, 2.838], [-6.02, -4.013, 2.838], [-2.007, -4.013, 2.838], [-4.013, -4.013, 4.257], [-8.027, -12.04, 4.257], [-8.027, -4.013, 4.257], [-4.013, -12.04, 4.257], [-4.013, -8.027, 4.257], [-8.027, -8.027, 4.257], [-4.052, -2.002, 5.709], [-8.015, -10.029, 5.716], [-8.013, -2.012, 5.715], [-4.052, -10.039, 5.709], [-4.045, -6.02, 5.656], [-7.976, -6.021, 5.59], [-9.975, -6.022, 6.91], [-6.066, -6.024, 7.094], [-10.053, -10.02, 7.107], [-2.026, -2.026, 7.107], [-6.034, -10.12, 7.219], [-6.033, -1.927, 7.218], [-10.026, -7.924, 8.397], [-2.0, -4.122, 8.398], [-6.02, -8.017, 8.573], [-6.022, -4.031, 8.572], [-10.116, -11.904, 8.678], [-2.09, -0.144, 8.679], [-3.961, -7.302, 9.776], [-3.962, -4.746, 9.776], [-8.085, -7.937, 9.954], [-8.085, -4.116, 9.955], [-4.129, -0.149, 10.174], [-4.128, -11.904, 10.174], [-7.204, -10.329, 11.504], [-7.207, -1.724, 11.506], [-7.782, -6.026, 11.626], [-3.205, -3.385, 11.67], [-3.203, -8.67, 11.667], [-4.742, -1.453, 12.29], [-4.742, -10.597, 12.291], [-8.783, -3.667, 12.328], [-8.784, -8.389, 12.324], [-1.978, -1.116, 12.868], [-10.001, -10.936, 12.867], [-5.954, -3.798, 12.998], [-5.951, -8.252, 12.991], [-2.27, -6.024, 13.041], [-7.385, -10.817, 14.006], [-7.387, -1.231, 14.007], [-7.439, -6.026, 14.073], [-3.39, -3.66, 14.121], [-3.387, -8.391, 14.12], [-4.696, -10.836, 14.894], [-4.699, -1.212, 14.893], [-8.741, -3.6, 14.963], [-8.736, -8.446, 14.957], [-4.761, -6.026, 15.006], [-10.071, -10.857, 15.8], [-6.074, -8.421, 15.825], [-2.084, -6.026, 15.853], [-6.08, -3.63, 15.832], [-2.047, -1.189, 15.799], [-3.426, -3.608, 16.824], [-7.408, -1.189, 16.751], [-7.409, -10.855, 16.746], [-3.411, -8.448, 16.817], [-7.458, -6.025, 16.813], [-4.756, -1.215, 17.685], [-4.745, -10.84, 17.699], [-8.778, -8.44, 17.696], [-4.786, -6.031, 17.703], [-8.792, -3.608, 17.696], [-2.13, -6.023, 18.631], [-6.144, -3.613, 18.616], [-2.083, -1.193, 18.58], [-10.095, -10.853, 18.612], [-6.118, -8.454, 18.593], [-3.481, -3.638, 19.57], [-7.462, -1.209, 19.537], [-7.428, -10.846, 19.557], [-3.455, -8.438, 19.556], [-7.496, -6.011, 19.572]]}}, {"contact_face": "(100)", "contact_strains_percent": [-2.6, -2.6], "area_angstrom2": 80.5, "formula": "Ge76Ru32Zr39", "electron_barrier_eV": 0.39, "hole_barrier_eV": 0.26, "interface_energy_J_per_m2": 0.62, "depth_of_the_deepest_atom_whose_bonding_differs_from_the_bulks_angstrom": 4.2, "k_mesh": [4, 4, 1], "largest_force_eV_per_angstrom": 0.087, "relaxation_settled": true, "thickest_mixed_layer_angstrom": 2.8, "contact_atoms": 71, "contact_atoms_over_3.6_angstrom_from_the_semiconductors": 39, "structure_from_the_learned_potential": {"lattice_angstrom": [[4.013, 8.027, 0.0], [-8.027, 4.013, 0.0], [-0.225, 4.942, 36.165]], "species": ["Ru", "Ru", "Ru", "Ru", "Ru", "Ru", "Ru", "Ru", "Ge", "Ge", "Zr", "Zr", "Zr", "Zr", "Zr", "Zr", "Ge", "Ge", "Ge", "Ge", "Zr", "Ge", "Ge", "Ge", "Ge", "Ge", "Ge", "Ge", "Ge", "Ge", "Ge", "Ge", "Ge", "Ge", "Ge", "Ge", "Ge", "Ge", "Ge", "Ge", "Ge", "Ge", "Ge", "Ge", "Ge", "Ge", "Ge", "Ge", "Ge", "Ge", "Ge", "Ge", "Ge", "Ge", "Ge", "Ge", "Ge", "Ge", "Ge", "Ge", "Ge", "Ge", "Ge", "Ge", "Ge", "Ge", "Ge", "Ge", "Ge", "Ge", "Ge", "Ge", "Ge", "Ge", "Ge", "Ge", "Ge", "Ge", "Ge", "Ge", "Ge", "Ge", "Ge", "Ge", "Ge", "Zr", "Ge", "Ge", "Ge", "Ge", "Ge", "Zr", "Zr", "Zr", "Zr", "Zr", "Zr", "Zr", "Ge", "Ru", "Ru", "Ru", "Ru", "Ru", "Ru", "Ru", "Ru", "Zr", "Zr", "Zr", "Zr", "Zr", "Zr", "Zr", "Zr", "Ru", "Ru", "Ru", "Ru", "Ru", "Ru", "Ru", "Ru", "Zr", "Zr", "Zr", "Zr", "Zr", "Zr", "Zr", "Zr", "Ru", "Ru", "Ru", "Ru", "Ru", "Ru", "Ru", "Ru", "Zr", "Zr", "Zr", "Zr", "Zr", "Zr", "Zr", "Zr"], "cartesian_positions_angstrom": [[-6.199, 6.969, -13.143], [-2.177, 4.965, -13.129], [-3.19, 7.962, -13.072], [-5.204, 4.002, -13.049], [-4.188, 10.982, -13.025], [0.838, 5.948, -12.971], [-0.205, 9.002, -12.893], [-1.169, 1.992, -12.889], [-0.156, 3.987, -11.782], [-4.155, 5.969, -11.694], [-2.358, 10.122, -11.297], [1.969, 7.908, -11.256], [-5.163, 8.578, -11.295], [-3.23, 3.324, -11.226], [-1.495, 6.75, -11.121], [-6.806, 5.292, -11.069], [-0.202, 9.047, -10.231], [0.735, 5.697, -10.02], [-1.039, 2.201, -9.894], [-4.335, 10.572, -9.474], [-4.078, 6.026, -8.888], [1.702, 3.579, -8.822], [-1.92, 4.323, -8.765], [-6.043, 3.903, -8.72], [-2.043, 8.045, -8.679], [2.134, 8.246, -8.397], [-3.982, 3.882, -7.181], [-4.137, 8.169, -7.225], [-0.051, 4.033, -7.141], [-0.04, 8.001, -7.153], [-7.867, 4.076, -7.018], [0.002, 9.966, -5.679], [-4.022, 6.027, -5.738], [-4.016, 10.071, -5.66], [0.005, 2.069, -5.646], [0.007, 6.031, -5.691], [2.007, 6.02, -4.257], [-2.007, 2.007, -4.257], [-2.007, 6.02, -4.257], [-2.007, 10.033, -4.257], [-6.02, 6.02, -4.257], [2.007, 8.027, -2.838], [-2.007, 4.013, -2.838], [-2.007, 8.027, -2.838], [-6.02, 4.013, -2.838], [-6.02, 8.027, -2.838], [-4.013, 8.027, -1.419], [0.0, 0.0, -1.419], [0.0, 4.013, -1.419], [0.0, 8.027, -1.419], [-4.013, 4.013, -1.419], [-4.013, 10.033, 0.0], [0.0, 2.007, 0.0], [0.0, 6.02, 0.0], [0.0, 10.033, 0.0], [-4.013, 6.02, 0.0], [-2.007, 6.02, 1.419], [-2.007, 10.033, 1.419], [-6.02, 6.02, 1.419], [2.007, 6.02, 1.419], [-2.007, 2.007, 1.419], [-2.007, 8.027, 2.838], [-6.02, 4.013, 2.838], [-6.02, 8.027, 2.838], [2.007, 8.027, 2.838], [-2.007, 4.013, 2.838], [0.0, 4.013, 4.257], [0.0, 8.027, 4.257], [-4.013, 4.013, 4.257], [-4.013, 8.027, 4.257], [0.0, 0.0, 4.257], [-0.079, 6.044, 5.672], [0.017, 10.033, 5.734], [-3.964, 6.036, 5.67], [-3.965, 10.033, 5.705], [-0.039, 1.968, 5.655], [-6.016, 5.901, 6.957], [-1.975, 9.96, 7.19], [-1.968, 1.994, 7.216], [1.992, 6.1, 7.039], [-2.054, 6.03, 7.255], [1.582, 3.83, 8.29], [-5.779, 4.009, 8.507], [-1.613, 3.935, 8.741], [-1.896, 8.095, 8.844], [0.205, 6.055, 9.012], [1.776, 8.388, 9.099], [-4.417, 8.65, 9.304], [0.28, 0.854, 9.7], [-3.44, 2.85, 10.227], [-4.336, 5.966, 10.292], [1.524, 3.281, 11.215], [-0.205, 8.547, 11.288], [3.213, 6.723, 11.33], [-2.095, 4.963, 11.4], [-5.657, 3.867, 11.418], [-3.24, 8.027, 11.618], [-1.273, 1.816, 11.638], [0.573, 5.874, 11.812], [-3.405, 2.882, 13.037], [-4.42, 5.925, 13.072], [0.588, 0.874, 13.226], [-2.426, 9.934, 13.171], [-0.383, 3.892, 13.243], [1.61, 7.881, 13.243], [-1.374, 6.903, 13.267], [2.588, 4.905, 13.249], [-0.396, 8.935, 14.788], [0.589, 5.892, 14.893], [3.612, 6.895, 14.829], [-3.406, 7.9, 14.88], [-2.441, 4.883, 14.801], [-1.406, 1.894, 14.888], [1.624, 2.881, 14.794], [-5.418, 3.895, 14.754], [-3.419, 2.894, 16.493], [1.601, 7.905, 16.518], [0.608, 0.882, 16.502], [-2.404, 9.915, 16.488], [-1.409, 6.897, 16.527], [-0.404, 3.891, 16.526], [2.606, 4.889, 16.531], [-4.418, 5.892, 16.494], [-0.403, 8.913, 18.128], [0.598, 5.895, 18.186], [3.617, 6.9, 18.14], [-3.41, 7.9, 18.184], [-2.412, 4.894, 18.179], [-1.402, 1.89, 18.169], [1.609, 2.886, 18.157], [-5.415, 3.895, 18.143], [-3.414, 2.896, 19.825], [1.601, 7.903, 19.789], [0.609, 0.884, 19.804], [-2.405, 9.911, 19.79], [-1.41, 6.895, 19.832], [-0.406, 3.895, 19.831], [2.606, 4.888, 19.82], [-4.413, 5.894, 19.836], [-0.412, 8.907, 21.414], [0.582, 5.892, 21.524], [3.62, 6.895, 21.418], [-3.417, 7.871, 21.532], [-2.41, 4.904, 21.565], [-1.403, 1.899, 21.471], [1.609, 2.892, 21.503], [-5.395, 3.919, 21.525]]}, "structure_relaxed_in_r2scan": {"lattice_angstrom": [[4.013, 8.027, 0.0], [-8.027, 4.013, 0.0], [-0.237, 4.963, 36.121]], "species": ["Ru", "Ru", "Ru", "Ru", "Ru", "Ru", "Ru", "Ru", "Ge", "Ge", "Zr", "Zr", "Zr", "Zr", "Zr", "Zr", "Ge", "Ge", "Ge", "Ge", "Zr", "Ge", "Ge", "Ge", "Ge", "Ge", "Ge", "Ge", "Ge", "Ge", "Ge", "Ge", "Ge", "Ge", "Ge", "Ge", "Ge", "Ge", "Ge", "Ge", "Ge", "Ge", "Ge", "Ge", "Ge", "Ge", "Ge", "Ge", "Ge", "Ge", "Ge", "Ge", "Ge", "Ge", "Ge", "Ge", "Ge", "Ge", "Ge", "Ge", "Ge", "Ge", "Ge", "Ge", "Ge", "Ge", "Ge", "Ge", "Ge", "Ge", "Ge", "Ge", "Ge", "Ge", "Ge", "Ge", "Ge", "Ge", "Ge", "Ge", "Ge", "Ge", "Ge", "Ge", "Ge", "Zr", "Ge", "Ge", "Ge", "Ge", "Ge", "Zr", "Zr", "Zr", "Zr", "Zr", "Zr", "Zr", "Ge", "Ru", "Ru", "Ru", "Ru", "Ru", "Ru", "Ru", "Ru", "Zr", "Zr", "Zr", "Zr", "Zr", "Zr", "Zr", "Zr", "Ru", "Ru", "Ru", "Ru", "Ru", "Ru", "Ru", "Ru", "Zr", "Zr", "Zr", "Zr", "Zr", "Zr", "Zr", "Zr", "Ru", "Ru", "Ru", "Ru", "Ru", "Ru", "Ru", "Ru", "Zr", "Zr", "Zr", "Zr", "Zr", "Zr", "Zr", "Zr"], "cartesian_positions_angstrom": [[-6.175, 6.987, -13.178], [-2.139, 5.037, -13.144], [-3.153, 8.026, -13.036], [-5.193, 4.03, -13.008], [-4.152, 11.055, -13.006], [0.846, 5.986, -13.0], [-0.189, 9.039, -12.91], [-1.135, 2.044, -13.019], [-0.152, 4.003, -11.776], [-4.113, 5.996, -11.736], [-2.353, 10.186, -11.204], [2.019, 7.971, -11.303], [-5.196, 8.593, -11.38], [-3.114, 3.365, -11.284], [-1.445, 6.806, -11.105], [-6.779, 5.394, -11.048], [-0.133, 9.143, -10.204], [0.8, 5.794, -9.958], [-1.051, 2.136, -9.8], [-4.574, 10.331, -9.371], [-4.075, 6.018, -8.956], [1.77, 3.676, -8.777], [-1.97, 4.28, -8.687], [-6.123, 3.902, -8.756], [-2.002, 7.986, -8.654], [2.079, 8.15, -8.362], [-4.085, 3.907, -7.162], [-4.088, 8.133, -7.16], [-0.058, 4.028, -7.134], [-0.062, 7.977, -7.104], [-7.885, 4.087, -7.024], [-0.002, 9.974, -5.684], [-4.022, 6.017, -5.722], [-4.01, 10.092, -5.655], [0.006, 2.06, -5.643], [0.001, 6.009, -5.669], [2.007, 6.02, -4.257], [-2.007, 2.007, -4.257], [-2.007, 6.02, -4.257], [-2.007, 10.033, -4.257], [-6.02, 6.02, -4.257], [2.007, 8.027, -2.838], [-2.007, 4.013, -2.838], [-2.007, 8.027, -2.838], [-6.02, 4.013, -2.838], [-6.02, 8.027, -2.838], [-4.013, 8.027, -1.419], [0.0, 0.0, -1.419], [0.0, 4.013, -1.419], [0.0, 8.027, -1.419], [-4.013, 4.013, -1.419], [-4.013, 10.033, 0.0], [0.0, 2.007, 0.0], [0.0, 6.02, 0.0], [0.0, 10.033, 0.0], [-4.013, 6.02, 0.0], [-2.007, 6.02, 1.419], [-2.007, 10.033, 1.419], [-6.02, 6.02, 1.419], [2.007, 6.02, 1.419], [-2.007, 2.007, 1.419], [-2.007, 8.027, 2.838], [-6.02, 4.013, 2.838], [-6.02, 8.027, 2.838], [2.007, 8.027, 2.838], [-2.007, 4.013, 2.838], [0.0, 4.013, 4.257], [0.0, 8.027, 4.257], [-4.013, 4.013, 4.257], [-4.013, 8.027, 4.257], [0.0, 0.0, 4.257], [-0.04, 6.048, 5.668], [0.042, 10.03, 5.727], [-3.982, 6.034, 5.648], [-3.978, 10.042, 5.695], [0.0, 1.963, 5.643], [-5.997, 5.929, 6.975], [-1.987, 9.952, 7.147], [-1.919, 1.965, 7.182], [2.008, 6.166, 7.082], [-2.057, 6.09, 7.177], [1.594, 3.86, 8.324], [-5.817, 3.979, 8.462], [-1.682, 3.976, 8.603], [-1.966, 8.114, 8.811], [0.158, 6.048, 8.983], [1.752, 8.377, 9.074], [-4.436, 8.735, 9.318], [0.437, 0.97, 9.898], [-3.663, 3.06, 9.768], [-4.302, 5.977, 10.263], [1.564, 3.291, 11.244], [-0.202, 8.71, 11.158], [3.244, 6.806, 11.307], [-2.111, 4.969, 11.378], [-5.522, 3.876, 11.494], [-3.185, 8.044, 11.544], [-1.435, 1.928, 11.524], [0.557, 5.964, 11.782], [-3.364, 2.925, 13.106], [-4.387, 5.983, 13.069], [0.592, 0.95, 13.092], [-2.384, 9.97, 13.134], [-0.36, 3.946, 13.181], [1.619, 7.942, 13.176], [-1.352, 6.953, 13.198], [2.606, 4.967, 13.184], [-0.382, 8.982, 14.742], [0.614, 5.958, 14.818], [3.632, 6.966, 14.75], [-3.393, 7.968, 14.816], [-2.407, 4.951, 14.77], [-1.388, 1.952, 14.809], [1.632, 2.937, 14.732], [-5.4, 3.955, 14.731], [-3.407, 2.96, 16.443], [1.62, 7.97, 16.455], [0.622, 0.942, 16.427], [-2.39, 9.979, 16.44], [-1.392, 6.96, 16.469], [-0.386, 3.951, 16.461], [2.626, 4.95, 16.462], [-4.402, 5.957, 16.437], [-0.39, 8.974, 18.087], [0.615, 5.957, 18.125], [3.63, 6.962, 18.08], [-3.397, 7.962, 18.12], [-2.397, 4.955, 18.13], [-1.391, 1.95, 18.109], [1.621, 2.949, 18.104], [-5.402, 3.958, 18.099], [-3.394, 2.959, 19.776], [1.619, 7.966, 19.741], [0.629, 0.947, 19.758], [-2.39, 9.978, 19.75], [-1.399, 6.954, 19.784], [-0.389, 3.952, 19.778], [2.624, 4.953, 19.767], [-4.398, 5.96, 19.788], [-0.393, 8.974, 21.374], [0.602, 5.941, 21.46], [3.634, 6.96, 21.371], [-3.416, 7.937, 21.474], [-2.393, 4.96, 21.518], [-1.377, 1.965, 21.423], [1.623, 2.96, 21.478], [-5.378, 3.994, 21.479]]}}, {"contact_face": "(110)", "contact_strains_percent": [6.7, 0.5], "area_angstrom2": 96.6, "formula": "Ge111Ru28Zr35", "electron_barrier_eV": 0.48, "hole_barrier_eV": 0.17, "interface_energy_J_per_m2": 0.82, "k_mesh": [6, 2, 1], "largest_force_eV_per_angstrom": 0.066, "relaxation_settled": true, "thickest_mixed_layer_angstrom": 2.7, "contact_atoms": 63, "contact_atoms_over_3.6_angstrom_from_the_semiconductors": 28, "structure_from_the_learned_potential": {"lattice_angstrom": [[4.013, 4.013, 0.0], [-12.04, 12.04, 0.0], [-5.842, 6.162, 38.12]], "species": ["Zr", "Zr", "Zr", "Ru", "Ru", "Zr", "Zr", "Zr", "Ru", "Ru", "Ru", "Ru", "Ge", "Ge", "Ru", "Ge", "Ge", "Zr", "Zr", "Zr", "Zr", "Ge", "Ge", "Ge", "Ge", "Ge", "Ge", "Ge", "Ge", "Ge", "Ge", "Ge", "Ge", "Ge", "Ge", "Ge", "Ge", "Ge", "Ge", "Ge", "Ge", "Ge", "Ge", "Ge", "Ge", "Ge", "Ge", "Ge", "Ge", "Ge", "Ge", "Ge", "Ge", "Ge", "Ge", "Ge", "Ge", "Ge", "Ge", "Ge", "Ge", "Ge", "Ge", "Ge", "Ge", "Ge", "Ge", "Ge", "Ge", "Ge", "Ge", "Ge", "Ge", "Ge", "Ge", "Ge", "Ge", "Ge", "Ge", "Ge", "Ge", "Ge", "Ge", "Ge", "Ge", "Ge", "Ge", "Ge", "Ge", "Ge", "Ge", "Ge", "Ge", "Ge", "Ge", "Ge", "Ge", "Ge", "Ge", "Ge", "Ge", "Ge", "Ge", "Ge", "Ge", "Ge", "Ge", "Ge", "Ge", "Ge", "Ge", "Ge", "Ge", "Ge", "Ge", "Ge", "Ge", "Ge", "Ge", "Ge", "Zr", "Ge", "Ge", "Ge", "Ge", "Ge", "Zr", "Ru", "Zr", "Zr", "Zr", "Ge", "Zr", "Ru", "Zr", "Ge", "Ru", "Ge", "Zr", "Ru", "Ru", "Ru", "Ru", "Ru", "Ru", "Zr", "Zr", "Zr", "Zr", "Zr", "Zr", "Zr", "Zr", "Zr", "Zr", "Zr", "Ru", "Ru", "Ru", "Ru", "Ru", "Ru", "Zr", "Zr", "Zr", "Zr", "Zr", "Zr", "Ru", "Ru", "Ru", "Ru", "Ru", "Ru"], "cartesian_positions_angstrom": [[-5.853, 8.068, -15.166], [-5.575, 12.608, -15.127], [-2.531, 7.427, -15.061], [-10.831, 11.448, -15.059], [-1.309, 4.662, -15.047], [-0.042, 2.069, -14.876], [0.668, 6.661, -14.864], [-8.827, 13.448, -14.887], [-3.847, 10.107, -15.026], [-4.503, 5.383, -15.006], [1.977, 4.056, -14.93], [-7.644, 10.601, -14.982], [3.788, 3.909, -13.056], [0.24, 4.322, -13.047], [-4.104, 7.801, -13.079], [-7.7, 8.201, -13.103], [-7.43, 12.203, -12.843], [-2.705, 5.108, -12.826], [-2.116, 9.781, -12.813], [-5.657, 10.195, -12.748], [-9.603, 10.458, -12.747], [0.154, 6.526, -11.696], [0.0, 2.115, -11.647], [-8.063, 14.119, -11.321], [-4.049, 6.602, -10.9], [-4.043, 9.097, -10.822], [-1.981, 2.083, -10.123], [-6.315, 9.992, -10.035], [1.903, 1.988, -10.035], [-9.807, 10.051, -10.023], [-1.793, 6.073, -9.998], [-2.052, 9.99, -9.689], [2.019, 4.056, -8.658], [-6.042, 12.033, -8.604], [-1.904, 4.024, -8.59], [-10.053, 12.024, -8.571], [-6.18, 8.086, -8.439], [-1.88, 7.96, -8.385], [3.996, 4.021, -7.156], [0.065, 4.014, -7.144], [-8.038, 12.083, -7.152], [-4.036, 8.009, -7.115], [-3.874, 4.006, -7.057], [-4.129, 12.041, -7.036], [-8.045, 10.076, -5.689], [-8.032, 14.064, -5.696], [-4.008, 6.024, -5.666], [-4.02, 10.016, -5.67], [0.004, 2.007, -5.703], [0.026, 5.998, -5.678], [-2.007, 10.033, -4.257], [-6.02, 10.033, -4.257], [2.007, 6.02, -4.257], [-2.007, 6.02, -4.257], [-6.02, 14.047, -4.257], [2.007, 2.007, -4.257], [-6.02, 8.027, -2.838], [-6.02, 12.04, -2.838], [-2.007, 4.013, -2.838], [-2.007, 8.027, -2.838], [-10.033, 12.04, -2.838], [2.007, 4.013, -2.838], [0.0, 8.027, -1.419], [-4.013, 8.027, -1.419], [4.013, 4.013, -1.419], [0.0, 4.013, -1.419], [-4.013, 12.04, -1.419], [-8.027, 12.04, -1.419], [-4.013, 6.02, 0.0], [-4.013, 10.033, 0.0], [0.0, 2.007, 0.0], [0.0, 6.02, 0.0], [-8.027, 10.033, 0.0], [-8.027, 14.047, 0.0], [2.007, 6.02, 1.419], [-2.007, 6.02, 1.419], [-6.02, 14.047, 1.419], [2.007, 2.007, 1.419], [-2.007, 10.033, 1.419], [-6.02, 10.033, 1.419], [-2.007, 4.013, 2.838], [-2.007, 8.027, 2.838], [-10.033, 12.04, 2.838], [2.007, 4.013, 2.838], [-6.02, 8.027, 2.838], [-6.02, 12.04, 2.838], [4.013, 4.013, 4.257], [0.0, 4.013, 4.257], [-4.013, 12.04, 4.257], [-8.027, 12.04, 4.257], [0.0, 8.027, 4.257], [-4.013, 8.027, 4.257], [-0.006, 2.007, 5.701], [-0.033, 6.013, 5.675], [-8.012, 10.031, 5.687], [-8.02, 14.052, 5.708], [-4.06, 6.014, 5.676], [-3.962, 10.042, 5.656], [-5.952, 10.022, 7.048], [-2.063, 6.02, 7.074], [-2.047, 2.048, 7.102], [-10.01, 10.049, 7.141], [-2.021, 10.011, 7.158], [-10.036, 14.036, 7.152], [1.926, 4.052, 8.512], [-5.897, 12.003, 8.488], [-5.892, 8.066, 8.511], [-2.189, 4.059, 8.524], [-2.097, 7.957, 8.558], [-9.994, 12.024, 8.628], [-0.179, 4.123, 9.879], [-7.882, 8.071, 9.875], [-7.815, 11.79, 9.993], [3.887, 3.803, 10.02], [-0.17, 8.084, 10.037], [-4.019, 7.868, 10.142], [-0.058, 2.015, 11.123], [-3.494, 10.068, 11.147], [-0.466, 6.091, 11.428], [-7.907, 9.847, 11.614], [-10.013, 11.888, 11.746], [-4.908, 5.883, 11.7], [-7.304, 13.253, 11.902], [2.172, 2.815, 12.077], [1.842, 5.373, 12.172], [-5.027, 10.578, 13.034], [-2.586, 6.594, 13.462], [-7.372, 11.182, 13.919], [-6.213, 7.826, 13.92], [0.042, 1.911, 14.038], [-5.267, 13.163, 13.972], [-1.017, 4.404, 14.167], [0.585, 6.896, 14.146], [-4.8, 5.339, 14.198], [-8.507, 13.854, 14.235], [-3.493, 9.02, 14.198], [1.833, 4.152, 14.338], [-10.352, 11.743, 14.428], [-5.375, 10.521, 16.008], [-7.468, 8.621, 16.206], [-1.605, 2.523, 16.374], [-4.234, 7.761, 16.302], [-6.755, 13.267, 16.324], [1.776, 1.815, 16.404], [-0.896, 7.188, 16.401], [-2.894, 5.215, 16.347], [3.742, 3.903, 16.508], [0.442, 4.503, 16.525], [-8.657, 11.238, 16.481], [-2.154, 9.812, 16.45], [-5.831, 8.261, 18.538], [-2.554, 7.505, 18.644], [-5.139, 12.822, 18.56], [0.154, 2.177, 18.686], [-8.478, 13.552, 18.645], [0.798, 6.894, 18.661], [-3.857, 10.226, 18.534], [-4.544, 5.518, 18.645], [-7.092, 10.86, 18.575], [2.153, 4.184, 18.654], [-10.47, 11.521, 18.63], [-1.244, 4.864, 18.656], [-2.207, 9.916, 20.86], [-2.906, 5.198, 20.899], [-5.493, 10.531, 20.854], [-8.132, 15.897, 20.832], [-8.811, 11.15, 20.842], [0.47, 4.514, 20.848], [-4.23, 7.914, 20.915], [-0.979, 7.205, 20.914], [-7.51, 8.51, 20.902], [-10.07, 13.884, 20.839], [-6.74, 13.169, 20.87], [-1.543, 2.503, 20.86]]}, "structure_relaxed_in_r2scan": {"lattice_angstrom": [[4.013, 4.013, 0.0], [-12.04, 12.04, 0.0], [-5.827, 6.14, 38.1]], "species": ["Zr", "Zr", "Zr", "Ru", "Ru", "Zr", "Zr", "Zr", "Ru", "Ru", "Ru", "Ru", "Ge", "Ge", "Ru", "Ge", "Ge", "Zr", "Zr", "Zr", "Zr", "Ge", "Ge", "Ge", "Ge", "Ge", "Ge", "Ge", "Ge", "Ge", "Ge", "Ge", "Ge", "Ge", "Ge", "Ge", "Ge", "Ge", "Ge", "Ge", "Ge", "Ge", "Ge", "Ge", "Ge", "Ge", "Ge", "Ge", "Ge", "Ge", "Ge", "Ge", "Ge", "Ge", "Ge", "Ge", "Ge", "Ge", "Ge", "Ge", "Ge", "Ge", "Ge", "Ge", "Ge", "Ge", "Ge", "Ge", "Ge", "Ge", "Ge", "Ge", "Ge", "Ge", "Ge", "Ge", "Ge", "Ge", "Ge", "Ge", "Ge", "Ge", "Ge", "Ge", "Ge", "Ge", "Ge", "Ge", "Ge", "Ge", "Ge", "Ge", "Ge", "Ge", "Ge", "Ge", "Ge", "Ge", "Ge", "Ge", "Ge", "Ge", "Ge", "Ge", "Ge", "Ge", "Ge", "Ge", "Ge", "Ge", "Ge", "Ge", "Ge", "Ge", "Ge", "Ge", "Ge", "Ge", "Ge", "Ge", "Zr", "Ge", "Ge", "Ge", "Ge", "Ge", "Zr", "Ru", "Zr", "Zr", "Zr", "Ge", "Zr", "Ru", "Zr", "Ge", "Ru", "Ge", "Zr", "Ru", "Ru", "Ru", "Ru", "Ru", "Ru", "Zr", "Zr", "Zr", "Zr", "Zr", "Zr", "Zr", "Zr", "Zr", "Zr", "Zr", "Ru", "Ru", "Ru", "Ru", "Ru", "Ru", "Zr", "Zr", "Zr", "Zr", "Zr", "Zr", "Ru", "Ru", "Ru", "Ru", "Ru", "Ru"], "cartesian_positions_angstrom": [[-5.888, 8.07, -15.12], [-5.488, 12.643, -15.076], [-2.552, 7.412, -15.054], [-10.778, 11.492, -15.042], [-1.346, 4.687, -15.024], [-0.03, 2.095, -14.848], [0.647, 6.692, -14.819], [-8.771, 13.5, -14.86], [-3.894, 10.128, -14.996], [-4.535, 5.378, -15.003], [1.972, 4.091, -14.902], [-7.53, 10.647, -15.027], [3.847, 3.937, -13.048], [0.244, 4.321, -13.033], [-4.17, 7.788, -13.016], [-7.643, 8.18, -12.909], [-7.42, 12.235, -12.799], [-2.749, 5.156, -12.827], [-2.157, 9.715, -12.812], [-5.641, 10.264, -12.743], [-9.5, 10.449, -12.724], [0.159, 6.54, -11.691], [-0.013, 2.133, -11.622], [-8.04, 14.149, -11.316], [-4.079, 6.572, -10.843], [-4.085, 9.087, -10.797], [-1.994, 2.065, -10.084], [-6.371, 9.978, -10.028], [1.916, 1.988, -10.024], [-9.794, 10.049, -9.991], [-1.797, 6.053, -9.994], [-2.097, 9.97, -9.663], [2.018, 4.044, -8.631], [-6.061, 12.024, -8.586], [-1.913, 4.012, -8.571], [-10.052, 12.023, -8.55], [-6.174, 8.082, -8.43], [-1.916, 7.933, -8.378], [3.998, 4.027, -7.144], [0.058, 4.014, -7.129], [-8.043, 12.076, -7.126], [-4.053, 7.992, -7.096], [-3.897, 4.006, -7.057], [-4.136, 12.041, -7.032], [-8.046, 10.068, -5.677], [-8.03, 14.068, -5.692], [-4.013, 6.014, -5.657], [-4.023, 10.011, -5.671], [0.003, 2.009, -5.696], [0.027, 6.001, -5.675], [-2.007, 10.033, -4.257], [-6.02, 10.033, -4.257], [2.007, 6.02, -4.257], [-2.007, 6.02, -4.257], [-6.02, 14.047, -4.257], [2.007, 2.007, -4.257], [-6.02, 8.027, -2.838], [-6.02, 12.04, -2.838], [-2.007, 4.013, -2.838], [-2.007, 8.027, -2.838], [-10.033, 12.04, -2.838], [2.007, 4.013, -2.838], [0.0, 8.027, -1.419], [-4.013, 8.027, -1.419], [4.013, 4.013, -1.419], [0.0, 4.013, -1.419], [-4.013, 12.04, -1.419], [-8.027, 12.04, -1.419], [-4.013, 6.02, 0.0], [-4.013, 10.033, 0.0], [0.0, 2.007, 0.0], [0.0, 6.02, 0.0], [-8.027, 10.033, 0.0], [-8.027, 14.047, 0.0], [2.007, 6.02, 1.419], [-2.007, 6.02, 1.419], [-6.02, 14.047, 1.419], [2.007, 2.007, 1.419], [-2.007, 10.033, 1.419], [-6.02, 10.033, 1.419], [-2.007, 4.013, 2.838], [-2.007, 8.027, 2.838], [-10.033, 12.04, 2.838], [2.007, 4.013, 2.838], [-6.02, 8.027, 2.838], [-6.02, 12.04, 2.838], [4.013, 4.013, 4.257], [0.0, 4.013, 4.257], [-4.013, 12.04, 4.257], [-8.027, 12.04, 4.257], [0.0, 8.027, 4.257], [-4.013, 8.027, 4.257], [-0.014, 2.007, 5.69], [-0.027, 6.016, 5.668], [-8.021, 10.033, 5.683], [-8.038, 14.05, 5.703], [-4.054, 6.009, 5.674], [-3.97, 10.044, 5.647], [-5.959, 10.038, 7.034], [-2.052, 6.005, 7.061], [-2.045, 2.056, 7.091], [-10.025, 10.056, 7.128], [-2.029, 10.012, 7.143], [-10.057, 14.036, 7.146], [1.916, 4.063, 8.48], [-5.9, 12.018, 8.479], [-5.908, 8.079, 8.48], [-2.159, 4.057, 8.54], [-2.083, 7.948, 8.522], [-10.009, 12.022, 8.618], [-0.128, 4.143, 9.899], [-7.88, 8.051, 9.866], [-7.852, 11.778, 9.948], [3.827, 3.816, 10.008], [-0.165, 8.08, 10.008], [-4.029, 7.846, 10.089], [-0.006, 2.004, 11.121], [-3.487, 10.032, 11.123], [-0.509, 6.095, 11.443], [-7.98, 9.845, 11.58], [-10.069, 11.852, 11.737], [-4.921, 5.898, 11.64], [-7.343, 13.249, 11.861], [2.258, 2.799, 12.027], [1.864, 5.447, 12.179], [-4.934, 10.593, 13.063], [-2.602, 6.554, 13.406], [-7.318, 11.174, 13.778], [-6.337, 7.828, 13.942], [0.08, 1.914, 14.027], [-5.304, 13.187, 13.943], [-1.043, 4.377, 14.111], [0.558, 6.891, 14.128], [-4.812, 5.254, 14.194], [-8.506, 13.867, 14.23], [-3.518, 8.958, 14.235], [1.848, 4.1, 14.283], [-10.386, 11.761, 14.405], [-5.347, 10.516, 16.012], [-7.441, 8.591, 16.237], [-1.589, 2.531, 16.37], [-4.204, 7.761, 16.368], [-6.716, 13.308, 16.346], [1.805, 1.779, 16.407], [-0.924, 7.186, 16.416], [-2.89, 5.213, 16.34], [3.755, 3.898, 16.5], [0.441, 4.516, 16.475], [-8.616, 11.236, 16.419], [-2.138, 9.814, 16.44], [-5.805, 8.258, 18.549], [-2.533, 7.519, 18.651], [-5.113, 12.828, 18.543], [0.147, 2.191, 18.656], [-8.468, 13.529, 18.636], [0.806, 6.9, 18.63], [-3.842, 10.241, 18.582], [-4.527, 5.529, 18.654], [-7.078, 10.87, 18.573], [2.158, 4.174, 18.648], [-10.461, 11.526, 18.626], [-1.233, 4.873, 18.656], [-2.169, 9.93, 20.865], [-2.865, 5.204, 20.9], [-5.478, 10.531, 20.853], [-8.123, 15.882, 20.843], [-8.814, 11.127, 20.823], [0.468, 4.536, 20.853], [-4.202, 7.918, 20.924], [-0.944, 7.234, 20.903], [-7.488, 8.528, 20.904], [-10.088, 13.868, 20.819], [-6.738, 13.16, 20.854], [-1.525, 2.501, 20.835]]}}, {"contact_face": "(110)", "contact_strains_percent": [6.7, 0.5], "area_angstrom2": 96.6, "formula": "Ge96Ru32Zr37", "electron_barrier_eV": 0.5, "hole_barrier_eV": 0.15, "interface_energy_J_per_m2": 0.94, "depth_of_the_deepest_atom_whose_bonding_differs_from_the_bulks_angstrom": 4.3, "k_mesh": [4, 2, 1], "largest_force_eV_per_angstrom": 0.064, "relaxation_settled": true, "thickest_mixed_layer_angstrom": 2.6, "contact_atoms": 69, "contact_atoms_over_3.6_angstrom_from_the_semiconductors": 30, "structure_from_the_learned_potential": {"lattice_angstrom": [[8.027, 0.0, 0.0], [0.0, 12.04, 0.0], [0.961, -0.185, 35.221]], "species": ["Zr", "Zr", "Zr", "Zr", "Zr", "Ru", "Ru", "Ru", "Ru", "Ru", "Ru", "Zr", "Ge", "Ge", "Ru", "Ru", "Zr", "Zr", "Zr", "Ge", "Zr", "Ru", "Zr", "Zr", "Ge", "Ge", "Ge", "Ge", "Zr", "Ge", "Ge", "Ge", "Ge", "Ge", "Ge", "Ge", "Ge", "Ge", "Ge", "Ge", "Ge", "Ge", "Ge", "Ge", "Ge", "Ge", "Ge", "Ge", "Ge", "Ge", "Ge", "Ge", "Ge", "Ge", "Ge", "Ge", "Ge", "Ge", "Ge", "Ge", "Ge", "Ge", "Ge", "Ge", "Ge", "Ge", "Ge", "Ge", "Ge", "Ge", "Ge", "Ge", "Ge", "Ge", "Ge", "Ge", "Ge", "Ge", "Ge", "Ge", "Ge", "Ge", "Ge", "Ge", "Ge", "Ge", "Ge", "Ge", "Ge", "Ge", "Ge", "Ge", "Ge", "Ge", "Ge", "Ge", "Ge", "Ge", "Ge", "Ge", "Ge", "Ge", "Ge", "Ge", "Ge", "Ge", "Ge", "Ge", "Ge", "Ge", "Ge", "Ge", "Zr", "Ge", "Ge", "Ge", "Ru", "Zr", "Zr", "Ge", "Zr", "Zr", "Zr", "Ru", "Ru", "Ge", "Ge", "Ru", "Ru", "Ru", "Ru", "Ru", "Ru", "Ru", "Ru", "Zr", "Zr", "Zr", "Zr", "Zr", "Zr", "Zr", "Zr", "Zr", "Zr", "Zr", "Zr", "Ru", "Ru", "Ru", "Ru", "Ru", "Ru", "Zr", "Zr", "Zr", "Zr", "Zr", "Zr", "Ru", "Ru", "Ru", "Ru", "Ru", "Ru"], "cartesian_positions_angstrom": [[2.607, 3.241, -14.979], [5.36, 7.173, -15.005], [2.588, 9.301, -14.98], [-0.016, 11.221, -15.012], [5.255, 1.155, -14.851], [2.661, 12.163, -14.948], [5.259, 10.191, -14.96], [-0.037, 8.252, -14.86], [5.342, 4.17, -14.785], [-0.033, 2.123, -14.781], [2.64, 6.264, -14.787], [-0.036, 5.185, -14.558], [4.021, 8.286, -12.884], [4.1, 2.818, -12.761], [1.273, 10.394, -12.786], [1.582, 3.966, -12.687], [1.677, 1.133, -12.62], [6.601, 9.383, -12.696], [1.279, 7.493, -12.529], [7.008, 0.235, -12.646], [4.091, 11.145, -12.488], [6.299, 6.798, -12.557], [4.002, 5.494, -12.461], [6.847, 2.957, -12.32], [-0.084, 5.356, -11.427], [3.872, 1.314, -10.728], [0.259, 9.355, -10.611], [2.425, 10.538, -10.342], [4.128, 8.091, -10.214], [2.165, 5.782, -10.313], [1.596, 2.168, -10.003], [5.836, 5.848, -10.108], [6.006, 10.165, -9.998], [6.127, 1.917, -9.864], [1.718, 8.042, -9.005], [2.0, 0.137, -8.552], [5.923, 3.961, -8.51], [1.963, 4.074, -8.54], [6.088, 7.978, -8.444], [6.113, 12.024, -8.414], [3.92, 8.037, -7.193], [7.974, 4.051, -7.134], [4.018, 0.026, -7.11], [3.948, 4.029, -7.085], [0.1, 7.988, -7.122], [0.079, 12.0, -7.047], [4.009, 2.016, -5.673], [3.995, 6.058, -5.706], [4.003, 10.033, -5.716], [0.006, 2.022, -5.695], [0.006, 6.005, -5.671], [0.02, 9.998, -5.668], [6.02, 10.033, -4.257], [6.02, 2.007, -4.257], [6.02, 6.02, -4.257], [2.007, 10.033, -4.257], [2.007, 2.007, -4.257], [2.007, 6.02, -4.257], [6.02, 12.04, -2.838], [6.02, 4.013, -2.838], [6.02, 8.027, -2.838], [2.007, 12.04, -2.838], [2.007, 4.013, -2.838], [2.007, 8.027, -2.838], [0.0, 8.027, -1.419], [0.0, 0.0, -1.419], [0.0, 4.013, -1.419], [4.013, 8.027, -1.419], [4.013, 0.0, -1.419], [4.013, 4.013, -1.419], [0.0, 10.033, 0.0], [0.0, 2.007, 0.0], [0.0, 6.02, 0.0], [4.013, 10.033, 0.0], [4.013, 2.007, 0.0], [4.013, 6.02, 0.0], [2.007, 6.02, 1.419], [2.007, 10.033, 1.419], [2.007, 2.007, 1.419], [6.02, 6.02, 1.419], [6.02, 10.033, 1.419], [6.02, 2.007, 1.419], [2.007, 8.027, 2.838], [2.007, 12.04, 2.838], [2.007, 4.013, 2.838], [6.02, 8.027, 2.838], [6.02, 12.04, 2.838], [6.02, 4.013, 2.838], [4.013, 4.013, 4.257], [4.013, 8.027, 4.257], [4.013, 0.0, 4.257], [8.027, 4.013, 4.257], [8.027, 8.027, 4.257], [8.027, 0.0, 4.257], [4.019, 6.036, 5.709], [3.989, 10.014, 5.681], [3.976, 2.014, 5.596], [7.972, 6.04, 5.702], [8.058, 10.008, 5.706], [8.051, 2.002, 5.72], [5.923, 2.018, 6.994], [6.012, 10.065, 7.075], [1.942, 6.033, 7.109], [2.096, 1.898, 7.136], [2.022, 9.9, 7.168], [6.039, 6.112, 7.24], [5.944, 0.069, 8.45], [2.142, 3.959, 8.504], [2.474, 11.861, 8.559], [5.773, 3.854, 8.632], [5.661, 8.311, 8.784], [2.091, 7.996, 8.808], [4.003, 5.882, 9.182], [0.219, 0.698, 9.362], [-0.029, 3.243, 9.5], [7.839, 8.994, 9.898], [4.321, 11.345, 10.14], [3.817, 8.796, 11.121], [6.208, 1.235, 11.213], [3.332, 1.058, 11.385], [1.247, 4.942, 11.292], [6.518, 6.815, 11.294], [1.276, 11.044, 11.289], [6.359, 4.058, 11.343], [1.273, 7.721, 11.347], [6.354, 10.481, 11.35], [3.848, 3.472, 11.603], [0.847, 2.019, 11.563], [3.835, 5.96, 11.632], [7.516, -0.034, 13.47], [5.034, 8.015, 13.54], [4.897, 2.049, 13.564], [7.711, 5.982, 13.551], [2.238, 9.914, 13.572], [2.308, 3.98, 13.652], [7.647, 8.995, 13.433], [4.724, 11.09, 13.462], [7.624, 3.025, 13.614], [2.343, 6.997, 13.67], [5.054, 5.003, 13.73], [2.12, 1.028, 13.781], [3.605, 9.027, 15.825], [3.603, 3.013, 15.898], [0.859, 10.956, 15.802], [6.302, 7.072, 15.822], [0.92, 5.014, 15.896], [6.259, 0.976, 15.807], [6.255, 10.037, 15.757], [6.288, 4.002, 15.897], [3.583, -0.02, 15.81], [0.898, 7.99, 15.836], [3.607, 6.0, 15.893], [0.887, 2.017, 15.901], [2.238, 6.981, 18.139], [2.24, 0.991, 18.05], [7.601, 9.017, 18.038], [4.954, 5.025, 18.078], [7.606, 3.02, 18.181], [4.939, 11.042, 18.031], [4.928, 8.024, 18.043], [4.942, 1.981, 18.093], [2.236, 10.015, 18.02], [7.633, 5.989, 18.13], [2.228, 4.027, 18.146], [7.578, 0.002, 18.083]]}, "structure_relaxed_in_r2scan": {"lattice_angstrom": [[8.027, 0.0, 0.0], [0.0, 12.04, 0.0], [0.942, -0.201, 35.163]], "species": ["Zr", "Zr", "Zr", "Zr", "Zr", "Ru", "Ru", "Ru", "Ru", "Ru", "Ru", "Zr", "Ge", "Ge", "Ru", "Ru", "Zr", "Zr", "Zr", "Ge", "Zr", "Ru", "Zr", "Zr", "Ge", "Ge", "Ge", "Ge", "Zr", "Ge", "Ge", "Ge", "Ge", "Ge", "Ge", "Ge", "Ge", "Ge", "Ge", "Ge", "Ge", "Ge", "Ge", "Ge", "Ge", "Ge", "Ge", "Ge", "Ge", "Ge", "Ge", "Ge", "Ge", "Ge", "Ge", "Ge", "Ge", "Ge", "Ge", "Ge", "Ge", "Ge", "Ge", "Ge", "Ge", "Ge", "Ge", "Ge", "Ge", "Ge", "Ge", "Ge", "Ge", "Ge", "Ge", "Ge", "Ge", "Ge", "Ge", "Ge", "Ge", "Ge", "Ge", "Ge", "Ge", "Ge", "Ge", "Ge", "Ge", "Ge", "Ge", "Ge", "Ge", "Ge", "Ge", "Ge", "Ge", "Ge", "Ge", "Ge", "Ge", "Ge", "Ge", "Ge", "Ge", "Ge", "Ge", "Ge", "Ge", "Ge", "Ge", "Ge", "Zr", "Ge", "Ge", "Ge", "Ru", "Zr", "Zr", "Ge", "Zr", "Zr", "Zr", "Ru", "Ru", "Ge", "Ge", "Ru", "Ru", "Ru", "Ru", "Ru", "Ru", "Ru", "Ru", "Zr", "Zr", "Zr", "Zr", "Zr", "Zr", "Zr", "Zr", "Zr", "Zr", "Zr", "Zr", "Ru", "Ru", "Ru", "Ru", "Ru", "Ru", "Zr", "Zr", "Zr", "Zr", "Zr", "Zr", "Ru", "Ru", "Ru", "Ru", "Ru", "Ru"], "cartesian_positions_angstrom": [[2.636, 3.226, -14.982], [5.368, 7.206, -14.995], [2.558, 9.305, -14.949], [-0.024, 11.248, -15.001], [5.307, 1.156, -14.851], [2.678, 12.177, -14.939], [5.256, 10.182, -14.987], [-0.049, 8.263, -14.857], [5.368, 4.183, -14.824], [0.01, 2.115, -14.827], [2.653, 6.315, -14.797], [-0.032, 5.189, -14.56], [4.013, 8.306, -12.874], [4.156, 2.769, -12.755], [1.272, 10.388, -12.761], [1.662, 4.048, -12.727], [1.676, 1.161, -12.603], [6.574, 9.411, -12.714], [1.265, 7.467, -12.475], [7.05, 0.192, -12.537], [4.129, 11.225, -12.475], [6.32, 6.822, -12.516], [4.056, 5.474, -12.535], [6.9, 2.864, -12.268], [-0.088, 5.283, -11.442], [3.799, 1.34, -10.675], [0.234, 9.324, -10.598], [2.429, 10.552, -10.349], [4.104, 8.106, -10.256], [2.232, 5.65, -10.408], [1.48, 2.099, -9.976], [5.798, 5.937, -10.078], [5.991, 10.167, -9.998], [6.069, 1.942, -9.833], [1.687, 8.004, -9.078], [1.981, 0.111, -8.518], [5.925, 4.013, -8.504], [1.953, 4.026, -8.559], [6.045, 8.028, -8.394], [6.079, 12.026, -8.4], [3.88, 8.056, -7.192], [7.979, 4.048, -7.131], [3.999, 0.023, -7.084], [3.941, 4.048, -7.087], [0.088, 7.963, -7.137], [0.046, 11.986, -7.031], [4.013, 2.027, -5.675], [3.988, 6.072, -5.708], [4.003, 10.031, -5.705], [0.005, 2.016, -5.695], [0.005, 5.994, -5.664], [0.021, 9.98, -5.67], [6.02, 10.033, -4.257], [6.02, 2.007, -4.257], [6.02, 6.02, -4.257], [2.007, 10.033, -4.257], [2.007, 2.007, -4.257], [2.007, 6.02, -4.257], [6.02, 12.04, -2.838], [6.02, 4.013, -2.838], [6.02, 8.027, -2.838], [2.007, 12.04, -2.838], [2.007, 4.013, -2.838], [2.007, 8.027, -2.838], [0.0, 8.027, -1.419], [0.0, 0.0, -1.419], [0.0, 4.013, -1.419], [4.013, 8.027, -1.419], [4.013, 0.0, -1.419], [4.013, 4.013, -1.419], [0.0, 10.033, 0.0], [0.0, 2.007, 0.0], [0.0, 6.02, 0.0], [4.013, 10.033, 0.0], [4.013, 2.007, 0.0], [4.013, 6.02, 0.0], [2.007, 6.02, 1.419], [2.007, 10.033, 1.419], [2.007, 2.007, 1.419], [6.02, 6.02, 1.419], [6.02, 10.033, 1.419], [6.02, 2.007, 1.419], [2.007, 8.027, 2.838], [2.007, 12.04, 2.838], [2.007, 4.013, 2.838], [6.02, 8.027, 2.838], [6.02, 12.04, 2.838], [6.02, 4.013, 2.838], [4.013, 4.013, 4.257], [4.013, 8.027, 4.257], [4.013, 0.0, 4.257], [8.027, 4.013, 4.257], [8.027, 8.027, 4.257], [8.027, 0.0, 4.257], [4.031, 6.043, 5.71], [3.989, 10.018, 5.687], [3.994, 2.013, 5.602], [7.981, 6.039, 5.703], [8.045, 10.011, 5.696], [8.052, 2.001, 5.712], [5.95, 2.021, 7.01], [6.016, 10.09, 7.091], [1.958, 6.048, 7.088], [2.091, 1.909, 7.121], [2.007, 9.919, 7.165], [6.051, 6.119, 7.252], [5.936, 0.086, 8.478], [2.147, 3.95, 8.507], [2.473, 11.887, 8.56], [5.7, 3.853, 8.663], [5.671, 8.317, 8.779], [2.147, 8.011, 8.82], [3.949, 5.898, 9.126], [0.213, 0.683, 9.415], [-0.053, 3.244, 9.482], [7.878, 9.044, 9.889], [4.303, 11.319, 10.148], [3.84, 8.785, 11.071], [6.196, 1.234, 11.252], [3.351, 1.022, 11.414], [1.277, 4.918, 11.265], [6.537, 6.805, 11.223], [1.305, 11.044, 11.296], [6.392, 4.106, 11.338], [1.262, 7.69, 11.32], [6.357, 10.446, 11.368], [3.861, 3.444, 11.563], [0.864, 2.087, 11.572], [3.865, 5.95, 11.598], [7.476, -0.032, 13.494], [5.044, 8.005, 13.529], [4.865, 2.05, 13.576], [7.716, 5.972, 13.55], [2.209, 9.927, 13.612], [2.29, 4.005, 13.665], [7.628, 8.968, 13.433], [4.671, 11.103, 13.429], [7.61, 3.06, 13.618], [2.343, 6.995, 13.622], [5.034, 4.992, 13.7], [2.086, 1.05, 13.763], [3.592, 9.015, 15.787], [3.592, 3.004, 15.875], [0.84, 10.961, 15.762], [6.297, 7.056, 15.782], [0.924, 5.024, 15.859], [6.234, 0.959, 15.758], [6.231, 10.023, 15.732], [6.288, 4.0, 15.885], [3.552, -0.032, 15.809], [0.909, 7.97, 15.812], [3.609, 6.004, 15.872], [0.861, 2.027, 15.894], [2.222, 6.989, 18.116], [2.229, 0.976, 18.034], [7.585, 9.015, 17.991], [4.946, 5.026, 18.059], [7.607, 3.014, 18.16], [4.919, 11.028, 17.996], [4.907, 8.01, 17.989], [4.944, 1.965, 18.036], [2.215, 10.019, 17.977], [7.629, 5.976, 18.084], [2.23, 4.053, 18.101], [7.563, -0.0, 18.01]]}}], "notes_on_the_results": {"notes": ["at hole barriers under 0.02 eV the Fermi level is inside r²SCAN's own valence band, whose holes may hold the barrier up", "in 3 of its 4 cells the two crystals have mixed, so the interface isn't abrupt: the barrier there is that of the mixed layer found, and not of the contact's own crystal and face, and the interface energy includes the heat of that reaction, as far as this thin cell and short search let it go", "the search could add or remove atoms at the chemical potentials given, as if from a reservoir, and the interface energy includes what that gained; had the two crystals been their only source, with pure elements left over, the same cells would give 1.16 J/m², or less if those elements reacted in turn"]}, "run_times": ["structure search with the learned potential PET-MAD, 4 runs (147 to 174 atoms): 749 to 961 s each on 16 vCPUs (AMD EPYC).", "r²SCAN relaxation in our DFT code, 4 runs (147 to 174 atoms): 384 to 719 s each on 16 vCPUs (AMD EPYC, Intel Xeon).", "r²SCAN single point in our DFT code (158 atoms): 302 s on 60 vCPUs (AMD EPYC).", "r²SCAN single point in our DFT code, 3 runs (147 to 174 atoms): 116 to 269 s each on 60 vCPUs (AMD EPYC, Intel Xeon)."]}